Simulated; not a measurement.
{"formula": "PrRhSn", "space_group": "P-62m", "property": "Raman spectrum", "method": {"name": "harmonic modes at Γ, from force constants by perturbation theory in r²SCAN", "program": "Our DFT code, with our own scripts for the modes and their symmetries", "known_error": "In our tests on 8 metals, half of 23 measured Raman lines were met within 2.1%, but three were 13 to 15% off."}, "notes": ["The lines' areas aren't calculated.", "The k-points can move a metal's low modes far: in our tests a denser mesh raised one by half in one metal, and made a large imaginary one real in another.", "Our tests of these vibrations against measurement had no crystal with a partly filled 4f shell in the core.", "The values leave out spin–orbit coupling.", "The remaining notes are on the crystal's structure and ground state.", "Pr is calculated as trivalent, with its 4f electrons held in the core, so their moment and levels are left out. Its PAW file is pslibrary's, regenerated with an added f projector that was set by agreement with VASP.", "The ground state's values with spin–orbit coupling are our DFT code's without it, plus the changes that VASP finds in r²SCAN, since our DFT code can't add it with our PAW files that hold 4f electrons in the core."], "caution": "Some of these results are doubtful; see the notes after them.", "structure": {"cell": {"a": 7.477, "c": 4.196}, "sites": [["Pr", "3f", 0.4146, 0, 0], ["Rh", "1a", 0, 0, 0], ["Rh", "2d", "1/3", "2/3", 0.5], ["Sn", "3g", 0.7527, 0, 0.5]], "relaxed_in": "r²SCAN", "starting_structure": "a calculated one from the Materials Project"}, "values": {"lines_allowed_by_symmetry": 10, "strongest_line_cm-1": null, "strongest_line_percent_of_area": null, "strongest_line_efficiency_1e-9_per_cm_per_sr": null, "total_efficiency_1e-9_per_cm_per_sr": null, "lines": [{"frequency_cm-1": 70, "symmetry": "E′", "kinetic_energy_and_motion": "Rh 60%, Sn 28%"}, {"frequency_cm-1": 90, "symmetry": "E″", "kinetic_energy_and_motion": "Pr 94%"}, {"frequency_cm-1": 91, "symmetry": "A1′", "kinetic_energy_and_motion": "Pr 81%, Sn 19%"}, {"frequency_cm-1": 95, "symmetry": "E′", "kinetic_energy_and_motion": "Pr 61%, Rh 27%"}, {"frequency_cm-1": 116, "symmetry": "E′", "kinetic_energy_and_motion": "Rh 68%, Pr 27%"}, {"frequency_cm-1": 120, "symmetry": "E′", "kinetic_energy_and_motion": "Rh 77%, Pr 17%"}, {"frequency_cm-1": 133, "symmetry": "E″", "kinetic_energy_and_motion": "Sn 94%"}, {"frequency_cm-1": 144, "symmetry": "E′", "kinetic_energy_and_motion": "Sn 49%, Pr 45%"}, {"frequency_cm-1": 148, "symmetry": "E′", "kinetic_energy_and_motion": "Sn 67%, Rh 33%"}, {"frequency_cm-1": 166, "symmetry": "A1′", "kinetic_energy_and_motion": "Sn 81%, Pr 19%"}], "optical_modes_by_where_symmetry_allows_them": {"Raman": "2A1′ + 2E″", "infrared": "3A2″", "Raman and infrared": "6E′", "neither Raman nor infrared": "A1″ + 2A2′"}}, "ground_state": {"method": "r²SCAN", "program": "our DFT code", "energy_above_hull_meV_per_atom": 0, "magnetic_order_without_4f_moments": "none"}, "notes_on_the_results": {"notes": ["In r²SCAN the crystal has no gap, so any laser would be in resonance.", "A separate calculation of its harmonic spectrum, by frozen waves, found no imaginary mode at its own wavevectors.", "The remaining notes are on the crystal's structure and ground state.", "Learned potentials relaxed some other structures of this formula and put them higher, and DFT didn't calculate them, so one may still be lower."]}, "run_times": {"this_property": ["Our DFT code, r²SCAN DFPT Γ-point phonons with their ground state (9 atoms, 588 k-points): 22 min on 16 vCPUs (Intel Xeon)."]}}